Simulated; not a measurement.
{"formula": "KRhIO6", "space_group": "P312", "property": "magnetic ground state among collinear orders", "method": {"name": "r²SCAN", "program": "our DFT code", "known_error": "On insulators without a U in our tests, it told rightly whether a magnet has a net moment or is an antiferromagnet in 124 of 135, missed measured ordered moments by 0.4 μB on average, and gave an order to 9 of 22 that really have none. Its competing phases and elements may have used any of our builds. Put on one zero, their energies agreed within 0.13 meV per atom in nine of ten, but about one magnetic run in fifty ended in another state."}, "notes": ["The moments are spins alone, and a site's is that within a sphere whose radius is about 0.4 of its atom's shortest bond. That holds only a third to three quarters of a 4d or 5d ion's spin.", "The values with spin–orbit coupling rest on a further run, with no atom moved and the spins started along c. All the others leave it out.", "The magnetic orders were compared without spin–orbit coupling, which is strong on Rh, and can change which is lowest."], "caution": "Some of these results are doubtful; see the notes after them.", "values": {"magnetic_order": "ferromagnetic", "kind_of_order_is_decided_in_this_method": false, "net_moment_μB_per_formula_unit": 1.0, "magnetisation_T": 0.084, "site_moments_μB": {"Rh": 0.49, "O": [0.14, 0.03, 0.0]}, "with_spin_orbit": {"sizes_of_spin_moments_μB": {"Rh": 0.49}, "net_spin_moment_μB_per_formula_unit": 1.0}, "without_it_on_the_same_k_points": {"sizes_of_spin_moments_μB": {"Rh": 0.49}, "net_spin_moment_μB_per_formula_unit": 1.0}, "list_of_orders_from_another_structure_or_filling": [{"order": "spins opposed in none of the Rh–Rh pairs at 5.14 Å and all at 6.00 Å", "energy_meV_per_magnetic_atom": 0.0}, {"order": "parallel spins", "energy_meV_per_magnetic_atom": 0}, {"order": "spins opposed in half of the Rh–Rh pairs at 5.14 Å and none at 6.00 Å", "energy_meV_per_magnetic_atom": 2.0}, {"order": "spins opposed in all of the Rh–Rh pairs at 5.14 Å and all at 6.00 Å", "energy_meV_per_magnetic_atom": 5.6}]}, "structure": {"cell": {"a": 5.168, "c": 6.005}, "sites": [["K", "1a", 0, 0, 0], ["Rh", "1d", "1/3", "2/3", 0.5], ["I", "1f", "2/3", "1/3", 0.5], ["O", "6l", 0.3818, 0.0116, 0.6793]], "relaxed_in": "r²SCAN", "starting_structure": "a calculated one, made by putting other elements into a structure from the Materials Project or the Crystallography Open Database and relaxing it with the learned potential PET-OMat"}, "ground_state": {"method": "r²SCAN", "program": "our DFT code", "energy_above_hull_meV_per_atom": 41}, "repeats": [{"of": "relaxation and ground state", "report": ["VASP relaxed KRhIO₆ again in r²SCAN, from our DFT code's structure but with its own starting spins, with VASP's own PAW files and energies of the elements. Our DFT code's values are in brackets.", "It has space group P312, with a = 5.160 Å (5.168 Å), c = 5.991 Å (6.005 Å), and no atom shifted by more than 0.006 Å within the cell.", "Formation energy: −0.867 eV per atom (−0.833).", "Volume: 15.35 Å³ per atom (15.43).", "Gap: 0.40 eV (0.40).", "Net moment: 1.00 μB per formula unit (1.00).", "Largest site moment: 0.49 μB (0.49).", "Magnetism: undecided, since the lowest states are too close to rank with confidence. One has opposed spins and no net moment, and the results here are for another, which is ferromagnetic, with a net moment of 1.00 μB per formula unit (μ₀M = 0.084 T). The moments within atomic spheres, whose radii are about 0.4 of each atom's shortest bond and so grow with it, are Rh 0.49; O 0.14, 0.03 and 0.00 μB.", "This is the lowest state found from 15 collinear starts. On one structure close to the final one, rougher runs with fewer k-points give the states these energies in meV per Rh, by the share of Rh–Rh pairs that are opposed: half at 5.13 Å and none at 5.99 Å, −0.7; none at 5.13 Å and all at 5.99 Å, −0.6; parallel, 0; half at 5.13 Å and all at 5.99 Å, +2.9; all at 5.13 Å and all at 5.99 Å, +6.8. With each relaxed and with the full k-points, the best other state lies 1.6 meV per Rh higher. In the rougher runs, an opposed order at −0.7 meV per Rh has a gap in r²SCAN that is 0.15 eV wider than parallel spins'. The list leaves out further states, from +14.1 up.", "The written symmetry leaves electrons in a partly filled degenerate level, so strains that split it were tried too, and led to this state.", "Parallel spins gain 80 meV per Rh on leaving the crystal's symmetry, under which the electrons share a degenerate level's orbitals equally. That comes from filling some of those orbitals rather than others, together with the distortion, and mostly from the filling if the atoms hardly move.", "That distortion strains the crystal by up to 1.7% and shifts atoms by up to 0.06 Å, which is averaged out in the structure above. Before that averaging, Rh has 6 O (2 at 1.93, 2 at 2.01 and 2 at 2.02 Å)."], "run_times": {"this_calculation": ["VASP, r²SCAN single point, 19 runs (light settings): from 46 s (9 atoms, 5×5×5 k-mesh) to 7.3 min (18 atoms, 45 k-points, spin-polarised) on 4 vCPUs, summing to 56 min.", "VASP, r²SCAN single point, 9 runs (spin-polarised): from 2.1 min (9 atoms, 144 k-points) to 48 min (36 atoms, 48 k-points, light settings) on 16 vCPUs, summing to 95 min.", "The learned potential PET-OMat, finite-difference Hessian to precondition DFT's relaxation, 2 runs (9 atoms): 10 to 11 s each on 4 vCPUs (AMD EPYC).", "VASP, r²SCAN relaxation, 2 runs (9 atoms, spin-polarised): 3.8 min (180 k-points, 3 steps) and 19 min (144 k-points, 7 steps) on 16 vCPUs (AMD EPYC).", "VASP, r²SCAN single point with band energies (9 atoms, 144 k-points, bands at 265 k-points, spin-polarised): 6.8 min on 16 vCPUs (Intel Xeon).", "Together these used 37 vCPU-hours."]}}], "notes_on_the_results": {"notes": ["By their coarse meshes of k-points, the list's energies can be several meV off.", "The runs in the list of orders had another structure, spin state or filling of the orbitals than the ground state, so their energies don't measure the coupling of its spins.", "The magnetic order is undecided, since the lowest states are too close to rank with confidence. One of them has opposed spins and no net moment, and the values are for another.", "This is the lowest state found from 13 collinear starts. The list's distances and energies, per Rh, are from rougher runs with fewer k-points, on one structure close to the final one. With the two compared states relaxed and with the full k-points, the best other state lies within 0.1 meV per Rh of it. In the rougher runs, an opposed order at +2.0 meV per Rh has a gap in r²SCAN that is 0.15 eV wider than parallel spins'. The list leaves out further states, from +5.7 up.", "Parallel spins gain 80 meV per Rh on leaving the crystal's symmetry, under which the electrons share a degenerate level's orbitals equally. That comes from filling some of those orbitals rather than others, together with the distortion, and mostly from the filling if the atoms hardly move.", "A distortion to a lower symmetry strains the crystal by up to 1.7% and shifts atoms by up to 0.06 Å, which is averaged out in the structure that is given. Before that averaging, Rh has 6 O (2 at 1.93, 2 at 2.01 and 2 at 2.02 Å).", "Without a U, the gap in r²SCAN of a compound with moments on an open d shell can be several times too narrow."]}}